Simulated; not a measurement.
{"formula": "LiCaAlN2", "space_group": "P2_1/c", "property": "band gap", "method": {"name": "HSE06, without phonons or spin–orbit coupling, but for the values that name the coupling", "program": "dft"}, "notes": ["Coordinates of k are in the reciprocal axes of the conventional cell."], "values": {"band_gap_eV": 4.02, "gap_type": "indirect, but nearly direct", "valence_top_at": "Γ", "conduction_bottom_at": "zone-boundary point k = (0, 0, 0.5)", "least_direct_gap_eV": 4.04, "least_direct_gap_at": "Γ", "band_gap_with_spin_orbit_eV": 4.02}, "structure": {"cell": {"a": 5.751, "b": 6.845, "c": 5.783, "beta": 90.19}, "sites": [["Li", "4e", 0.132, 0.099, 0.0913], ["Ca", "4e", 0.4723, 0.1284, 0.759], ["Al", "4e", 0.1205, 0.6397, 0.0736], ["N", "4e", 0.2116, 0.1067, 0.4344], ["N", "4e", 0.2314, 0.647, 0.3928]], "relaxed_in": "r²SCAN", "starting_structure": "a calculated one from the Materials Project"}, "ground_state": {"method": "r²SCAN", "program": "dft", "energy_above_hull_meV_per_atom": 0, "band_gap_eV": 3.27, "magnetic_order": "none"}, "notes_on_the_results": {"notes": ["Spin–orbit coupling doesn't change the gap in r²SCAN on this structure, and so is taken not to change HSE06's."], "on_the_method": {"known_error": "In our tests on crystals other than halides to which it gave 4 to 6 eV, HSE06 missed 14 measured band gaps by 0.4 eV on average, nearly always too narrow, and 28 edges of absorption by as much, either way."}}, "run_times": {"this_property": ["HSE06 single point with band energies (20 atoms, 36 k-points, bands at 7 k-points): 23 s on 16 vCPUs (AMD EPYC).", "r²SCAN+SOC single point with band energies (20 atoms, 36 k-points, with a search for the band edges over many further k-points): 16 s on 16 vCPUs (AMD EPYC).", "Together these used 10 vCPU-minutes.", "Of these, the runs added for a study of the band edges with spin–orbit coupling (methods run: r²SCAN+SOC) used 4.3 vCPU-minutes.", "A calculation may also rest on runs that weren't added for it."]}}